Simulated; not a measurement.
{"formula": "Y2SeS2", "space_group": "Immm", "property": "band gap", "method": {"name": "HSE06, without phonons or spin–orbit coupling, but for the values that name the coupling", "program": "dft", "known_error": "In our tests on 150 semiconductors to which it gave 1 to 4 eV, HSE06 missed the measured gap by 0.3 eV on average, and was up to about 1 eV too narrow in ionic ones."}, "notes": ["Coordinates of k are in the reciprocal axes of the conventional cell."], "structure": {"cell": {"a": 4.02, "b": 5.37, "c": 12.638}, "sites": [["Y", "4i", 0, 0, 0.1608], ["Se", "2b", 0, 0.5, 0.5], ["S", "4j", 0.5, 0, 0.306]], "relaxed_in": "r²SCAN+rVV10", "starting_structure": "a calculated one, made by putting other elements into a structure from the Materials Project or the Crystallography Open Database and relaxing it with the learned potential PET-OMat"}, "values": {"band_gap_eV": 2.68, "gap_type": "indirect", "valence_top_at": "zone-boundary point k = (0, 0.5, 0.5)", "conduction_bottom_at": "zone-boundary point k = (0, 0, 1)", "least_direct_gap_eV": 3.11, "least_direct_gap_at": "zone-boundary point k = (0, 0.5, 0.5)", "band_gap_with_spin_orbit_eV": 2.67}, "ground_state": {"method": "r²SCAN+rVV10", "program": "dft", "energy_above_hull_meV_per_atom": 14, "band_gap_eV": 2.16, "magnetic_order": "none"}, "notes_on_the_results": {"notes": ["The gap with spin–orbit coupling is HSE06's, less the 0.01 eV that the coupling takes from the gap in r²SCAN on this structure."]}, "run_times": {"this_property": ["HSE06 single point with band energies (5 atoms, 72 k-points, bands at 1 k-point): 12 s on 16 vCPUs (AMD EPYC).", "r²SCAN single point, 2 runs (5 atoms): 4 s (72 k-points) and 8 s (320 k-points) on 4 vCPUs (AMD EPYC).", "r²SCAN single point with band energies, 3 runs (5 atoms, 72 k-points): from 6 s (bands at 25 k-points) to 8 s (bands at 96 k-points) on 4 vCPUs (AMD EPYC), summing to 20 s.", "r²SCAN+SOC single point with band energies (5 atoms, 72 k-points, with a search for the band edges over many further k-points): 6 s on 16 vCPUs (AMD EPYC).", "Together these used 6.9 vCPU-minutes.", "Of these, the runs added for a study of the band edges with spin–orbit coupling (methods run: r²SCAN, r²SCAN+SOC) used 3.7 vCPU-minutes.", "A calculation may also rest on runs that weren't added for it."]}}